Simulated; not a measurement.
{"formula": "K3AgCr2O8", "space_group": "P-3m1", "property": "effective masses", "method": {"name": "r²SCAN without spin–orbit coupling or phonons, as the bare bands' conductivity masses, averaged over each edge's carriers at 300 K", "program": "The DFT code and BoltzTraP2 26.3.1"}, "notes": ["A carrier's mass is the harmonic mean over directions.", "The distance to the next band is the least at one k-point, among the states within 0.1 eV of the edge.", "Values are capped at 50 mₑ. A heavier mass is only rough, and the interpolation's noise can make it far too light.", "The remaining notes are on the crystal's structure and ground state.", "The gap in r²SCAN is typically 20 to 30% too narrow, by our tests."], "caution": "Some of these results are doubtful; see the notes after them.", "structure": {"cell": {"a": 5.814, "c": 7.528}, "sites": [["K", "1a", 0, 0, 0], ["K", "2d", "1/3", "2/3", 0.341], ["Ag", "1b", 0, 0, 0.5], ["Cr", "2d", "1/3", "2/3", 0.7815], ["O", "2d", "1/3", "2/3", 0.9966], ["O", "6i", 0.1797, 0.8203, 0.7038]], "relaxed_in": "r²SCAN", "starting_structure": "a calculated one, made by putting other elements into a structure from the Materials Project or the Crystallography Open Database and relaxing it with the learned potential PET-OMat"}, "values": {"electron_mass_mₑ": 7.8, "electron_masses_by_direction_mₑ": {"in the ab plane": 5.5, "along c": 45}, "electron_density_of_states_mass_mₑ": 12, "effective_density_of_conduction_states_at_300_K_per_cm3": 1e+21, "conduction_bottom_at": "L", "distance_to_the_next_conduction_band_eV": 0.04, "hole_mass_mₑ": 18, "hole_masses_by_direction_mₑ": {"in the ab plane": 12, "along c": "over 50"}, "hole_density_of_states_mass_mₑ": 20, "effective_density_of_valence_states_at_300_K_per_cm3": 2.3e+21, "valence_top_at": "Γ", "distance_to_the_next_valence_band_eV": 0.0}, "ground_state": {"method": "r²SCAN", "program": "dft", "energy_above_hull_meV_per_atom": 0, "magnetic_order": "none"}, "notes_on_the_results": {"notes": ["Holes, whose edge lies at Γ: 12.5 mₑ in the ab plane and 180 along c, with a harmonic mean of 18.2. Their density-of-states mass, with all bands and valleys, is 20.4 mₑ. Two bands meet at the edge, to within 5 meV."], "on_the_method": {"known_error": "We have no test on bands as narrow as its electrons' and holes', whose masses depend strongly on the functional, and whose real carriers often hop as small polarons."}}, "run_times": {"this_property": ["r²SCAN single point with band energies, 3 runs (14 atoms, 48 k-points): from 7 s (bands at 4 k-points) to 15 s (bands at 38 k-points) on 4 vCPUs (Intel Xeon), summing to 29 s.", "r²SCAN single point with band energies, 3 runs (14 atoms, 48 k-points): from 6 s (bands at 187 k-points) to 31 s (bands at 320 k-points) on 16 vCPUs, summing to 63 s.", "BoltzTraP2, band interpolation and Boltzmann transport (14 atoms, 6 bands, 189 irreducible k-points): 5 s on 4 vCPUs (Intel Xeon).", "Together these used 19 vCPU-minutes."]}}